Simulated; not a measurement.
{"formula": "C19H14N2O4", "space_group": "P-1", "property": "Bader charges", "method": {"name": "r²SCAN+rVV10, with Bader's analysis of the density", "program": "our DFT code", "known_error": "In our tests on over 100 crystals, our DFT code's and VASP's mean charges of an element differed by 0.01 e in the median, and by about 0.3 e at most, in perchlorates, where our DFT code's match a calculation with all the electrons."}, "notes": ["Sites are numbered by element in the order of the structure's list, and are given only where an element's atoms differ by 0.05 e or more.", "A Bader charge is not an oxidation state: in a salt it's usually smaller, and in an alloy it also counts how the atoms share the space.", "Our own script averages the atoms' charges, and gives any maximum of the density on a bond between two like atoms of a non-metal or metalloid to those atoms."], "caution": "The crystal's structure or ground state is in some doubt; see the notes after the results.", "values": {"mean_charges_e": {"C": 0.27, "H": 0.16, "O": -1.17, "N": -1.31}, "charges_of_unlike_sites_e": {"C1": -0.02, "C2": 0.49, "C3": -0.03, "C4": 0.93, "C5": -0.01, "C6": 0.45, "C7": -0.03, "C8": 0.47, "C9": 0.51, "C10": 0.04, "C11": 0.02, "C12": 0.94, "C13": -0.05, "C14": -0.04, "C15": 1.45, "C16": 0.01, "C17": -0.05, "C18": -0.04, "C19": 0.01, "H1": 0.53, "H2": 0.07, "H3": 0.05, "H4": 0.07, "H5": 0.06, "H6": 0.08, "H7": 0.07, "H8": 0.08, "H9": 0.07, "H10": 0.07, "H11": 0.09, "H12": 0.5, "H13": 0.41, "H14": 0.1, "O1": -1.12, "O2": -1.21, "O3": -1.24, "O4": -1.12, "N1": -1.37, "N2": -1.26}, "mean_basin_volumes_Å3": {"C": 9.4, "H": 5.5, "O": 15.7, "N": 14.2}}, "structure": {"cell": {"a": 5.681, "b": 9.858, "c": 12.774, "alpha": 84.09, "beta": 88.83, "gamma": 77.96}, "sites": [["C", "2i", 0.026, 0.0313, 0.3028], ["C", "2i", 0.0106, 0.191, 0.5497], ["C", "2i", 0.0181, 0.414, 0.7308], ["C", "2i", 0.0372, 0.145, 0.2208], ["C", "2i", 0.0359, 0.2944, 0.7992], ["C", "2i", 0.1555, 0.7199, 0.1326], ["C", "2i", 0.1897, 0.4795, 0.2722], ["C", "2i", 0.2077, 0.814, 0.3998], ["C", "2i", 0.1933, 0.9729, 0.6412], ["C", "2i", 0.2123, 0.0891, 0.5692], ["C", "2i", 0.229, 0.92, 0.3255], ["C", "2i", 0.2584, 0.6191, 0.511], ["C", "2i", 0.2511, 0.1348, 0.1535], ["C", "2i", 0.2708, 0.2408, 0.0804], ["C", "2i", 0.3157, 0.8593, 0.9912], ["C", "2i", 0.3651, 0.6135, 0.1343], ["C", "2i", 0.3797, 0.4937, 0.206], ["C", "2i", 0.4504, 0.3675, 0.9384], ["C", "2i", 0.4665, 0.2504, 0.0088], ["H", "2i", -0.0134, 0.9131, 0.0627], ["H", "2i", 0.122, 0.331, 0.0746], ["H", "2i", 0.1685, 0.4247, 0.6792], ["H", "2i", 0.1944, 0.211, 0.8011], ["H", "2i", 0.1975, 0.386, 0.3257], ["H", "2i", 0.2645, 0.5145, 0.4884], ["H", "2i", 0.2895, 0.4496, 0.938], ["H", "2i", 0.341, 0.6177, 0.5879], ["H", "2i", 0.3823, 0.0971, 0.532], ["H", "2i", 0.3969, 0.9175, 0.2837], ["H", "2i", 0.3941, 0.0435, 0.1607], ["H", "2i", 0.3758, 0.7967, 0.7188], ["H", "2i", 0.4493, 0.1118, 0.3628], ["H", "2i", 0.4577, 0.5867, 0.7939], ["O", "2i", -0.0101, 0.3101, 0.4846], ["O", "2i", 0.1306, 0.7503, 0.7936], ["O", "2i", 0.2793, 0.969, 0.9308], ["O", "2i", 0.3748, 0.6959, 0.4326], ["N", "2i", 0.1435, 0.8364, 0.0634], ["N", "2i", 0.3885, 0.8654, 0.6548]], "relaxed_in": "r²SCAN+rVV10", "starting_structure": "a measured one from the Crystallography Open Database"}, "ground_state": {"method": "r²SCAN+rVV10", "program": "our DFT code", "energy_above_hull_meV_per_atom": 228, "magnetic_order": "none"}, "notes_on_the_results": {"notes": ["The remaining notes are on the crystal's structure and ground state.", "In our tests on crystals of molecules, so narrow a gap in r²SCAN+rVV10 was typically 25 to 40% narrower than HSE06's, which may itself be too narrow."]}, "run_times": {"this_property": ["Our DFT code, r²SCAN+rVV10 single point with Bader charges (78 atoms, 60 k-points): 72 s on 16 vCPUs (Intel Xeon)."]}}